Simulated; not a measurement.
{"formula": "MgGeO3", "space_group": "Cmcm", "property": "point defect", "of": {"defect": "interstitial Ge"}, "method": {"name": "r²SCAN supercell at one k-point, searched from several starting structures in PBEsol, relaxed in VASP, given its energies by single points in our DFT code, corrected for its size, and set against HSE06's band edges", "program": "VASP 6.6.1 for the supercells' structures, with our DFT code for their energies, our DFT code for the band edges and the permittivity, and pydefect 0.10.1 for the correction", "known_error": "This sort of defect wasn't checked systematically, but donors' levels deeper than 0.1 eV were 0.4 eV from measured ones on average, and anion vacancies' 0.6 eV; formation energies were 0.5 eV off for Schottky and Frenkel pairs, nearly all in halides, and a like calculation of neutral oxygen vacancies was 0.8 eV off. All those tests but the oxygen vacancies' had VASP's energies for the supercells, and not our DFT code's. The cells weren't relaxed again in our DFT code, which would usually change the energies only slightly. A capture's relaxation and emission peak are more sensitive to that."}, "notes": ["Charges from +4 to 0 were calculated, in a supercell of 120 atoms whose images lie 10.9 Å apart. There, at one mean-value k-point, away from Γ, VASP relaxed 19 defect structures with PBEsol, and then, with r²SCAN, the best at each charge that the defect held. A relaxation stops, often at its first step in the second functional, once it is predicted to gain under 4 meV more in the first or 8 meV in the second, and that gain is counted. One that runs out of steps may have up to 50 meV left. The size correction (after Kumagai and Oba) uses a static permittivity of 11 to 36 by axis.", "The remaining notes are on the crystal's structure and ground state.", "The gap in r²SCAN is typically 20 to 30% too narrow, by our tests."], "caution": "Some of these results are doubtful; see the notes after them.", "values": {"host_band_gap_eV": 4.73, "stable_charges": null, "transition_levels": [{"charges": "+4/+2", "above_valence_band_eV": 2.43, "below_conduction_band_eV": 2.3}, {"charges": "+2/0", "above_valence_band_eV": null, "below_conduction_band_eV": null}], "formation_energy_with_fermi_level_at_valence_band_top_eV": {"+4": -5.26, "+3": -2.51, "+2": -0.4, "+1": null, "0": 7.47}, "formation_energy_with_fermi_level_in_mid_gap_eV": 4.2, "growth_for_these_energies": {"favours_the_defect": "most", "chemical_potentials_from_elements_at_0_K_eV": {"Ge": 0.0}, "in_equilibrium_with": ["the phases into which the crystal would decompose, in its place", "elemental Ge"]}, "opposite_growth": {"chemical_potentials_from_elements_at_0_K_eV": {"Ge": -3.25}, "in_equilibrium_with": ["the phases into which the crystal would decompose, in its place", "O₂ gas at 1000 K and 1 bar", "solid GeO₂ from the Materials Project"], "adds_to_formation_energy_eV": 3.25}, "capture_of_a_carrier": {"charge_before": 3, "captures": "electron", "zero_phonon_line_eV": 2.62, "relaxation_energy_eV": null, "mean_phonon_energy_meV": null, "huang_rhys_factor": null, "classical_barrier_to_nonradiative_capture_eV": null, "emission_peak_if_radiative_eV": null, "emission_width_at_300_K_eV": null}}, "structure": {"cell": {"a": 2.809, "b": 9.342, "c": 6.931}, "sites": [["Mg", "4c", 0, 0.26, 0.25], ["Ge", "4a", 0, 0, 0], ["O", "4c", 0, 0.9169, 0.25], ["O", "8f", 0, 0.3691, 0.5599]], "relaxed_in": "r²SCAN", "starting_structure": "a calculated one from the Materials Project"}, "ground_state": {"method": "r²SCAN", "program": "our DFT code", "energy_above_hull_meV_per_atom": 140, "magnetic_order": "none"}, "notes_on_the_results": {"notes": ["Aligned by the mean electrostatic potential, HSE06's valence-band top lies 0.85 eV below r²SCAN's, and its conduction-band bottom 0.23 eV above r²SCAN's, whose gap is 3.65 eV with the supercell's settings. Unless it is said below, a deep level stays put while those edges move, so its depth changes by that edge's shift.", "The formation energies and levels are from single points in our DFT code with r²SCAN, at the same k-point, on the structures that VASP relaxed: the perfect cell's and the defect's at charges of +4, +3, +2, +1 and 0. The elements' energies are our DFT code's too, as the chemical potentials are. The structures, the spins, the orbitals that decide which states count and the relaxation that follows a capture are VASP's. So are r²SCAN's own gap and band edges above.", "The level (+4/+2) takes more than one electron at once (negative U), and there the charge +3 lies 0.32 eV higher.", "At a charge of +2, it has 4 O at 1.80 to 1.93 Å, and one Ge atom has moved 0.9 Å away from it. At a charge of +4, it has 4 O at 1.73 to 1.82 Å, and one Ge atom has moved 1.5 Å away from it. At a charge of 0, it has 3 O at 1.94 to 2.04 Å, 1 Mg at 2.21 Å and 1 Ge at 2.24 Å, and one Mg atom has moved 0.9 Å away from it.", "These energies put the crystal 132 meV per atom above its competing phases of other formulas, so it is taken as level with them, which narrows the chemical potentials' range or fixes them.", "At a charge of +3 the defect can capture an electron from the conduction-band bottom, which frees 2.62 eV. The energy that the atoms then give to phonons is too sensitive to the small forces that were left on the initial structure, so it isn't given, and nor is what follows from it. Any error in HSE06's gap passes into these energies. This capture is at the level (+3/+2), 2.11 eV above the valence-band top and 2.62 eV below the conduction-band bottom. That isn't among the levels above, since the state at a charge of +3 misses being stable by 0.32 eV where it comes nearest. In that state, with one unpaired electron and 92% of the atoms' spin on two Ge and six O, it has 4 O at 1.76 to 1.97 Å, and one Ge atom has moved 1.3 Å away from it.", "No run was made at a negative charge, since the search stops where PBEsol shows no level of the defect's own for more electrons, so such a state isn't ruled out.", "O₂ is taken as no richer than at 1000 K and 1 bar, and all else is at 0 K. With the Fermi level near enough to the valence-band top its energy is below zero, so it would form until it had pushed the Fermi level back. No growth is in equilibrium with so unstable a crystal. Its own atoms' chemical potentials are on average 0.13 eV higher than those that are used, and one element's may be many times that, which would shift the formation energies, but not the levels.", "The size correction reaches 2.1 eV, so the energy at a charge of +4 is less sure. Each charge's spin was chosen at a k-point that splits degenerate levels, and in PBEsol unless another came close there, so a higher one may be the true one. Only its likeliest places were calculated, so a lower one may have been missed. Only the nearest neighbours are listed, so longer bonds may be left out. HSE06 often makes so wide a gap too narrow, by a few tenths of an eV or, in the widest, by over 2 eV, so levels may lie further from one edge or both than is given, and one just inside the true gap may be missed. The edges' error also passes into the formation energies of charged states, and of those with a shallow or localised carrier.", "At some charges this defect may be lower with a carrier that traps itself beside it, since such a trap wasn't sought at every charge. So the values that this is likeliest to change aren't given, and the others are for the structures that were found.", "The remaining notes are on the crystal's structure and ground state.", "The crystal lies 140 meV per atom above another structure of this formula, a measured one (COD 9000963) in space group C2/c."]}, "run_times": {"this_property": ["Our DFT code, r²SCAN single point, 7 runs: from 8 s (10 atoms, 120 k-points) to 75 s (121 atoms, 1 k-point, spin-polarised, charged cell) on 4 vCPUs, summing to 4.8 min.", "Our DFT code, HSE06 single point with band energies (10 atoms, 81 k-points, bands at 4 k-points): 24 s on 16 vCPUs (AMD EPYC).", "Our DFT code, r²SCAN single point with band energies (10 atoms, 300 k-points, bands at 4 k-points): 18 s on 4 vCPUs (AMD EPYC).", "Our DFT code, r²SCAN DFPT Γ-point phonons, permittivity and Born charges with their ground state (10 atoms, 120 k-points, further k-points of its own for the field's response): 12 s on 16 vCPUs (AMD EPYC).", "pydefect, finite-size charge corrections, 22 runs: 2 to 4 s each on 4 vCPUs (AMD EPYC), summing to 59 s.", "Its runs, timed or not, include those on the perfect crystal, and any on an element, but not those behind its hull of competing phases."]}}